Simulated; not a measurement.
{"material": "Au(111) on ZrO₂(110) (polar orthorhombic hafnia structure)", "family": "metal films on oxides and halides", "design": {"metal": "Au(111)", "substrate": "o-ZrO2(110)"}, "interface": "Au(111) on ZrO₂(110) (polar orthorhombic hafnia structure)", "metal_structure": "fcc", "model": "A clean film on a clean face, at 0 K. It is strained to a common cell with at least six of its atoms to a layer, and never to a smaller one or a multiple of that, even where the two lattices match, so it usually meets the face at many different sites. The work of adhesion is the work to part them, or twice the metal's surface energy if that is less. The contact angle follows from it by the Young–Dupré equation.", "method": "r²SCAN+rVV10 with PAW at 450 eV, in the DFT code. The learned potential PET-MAD searched for the face's reconstruction and the film's placing, and DFT relaxed the lowest that it found, with the ceramic's lower half held and the film's outer layers rigid. There is no dipole correction. Each material's crystal and surface energy, and an insulator's band edges, were calculated once beforehand, and aren't among this design's timed runs.", "check_against_measurements": {"summary": "The work of adhesion was compared with published wetting, mostly read at second hand (Harding 1970, Ogino 1973, Li 1992, Gladkikh 2015, and others). Nearly all is of liquid drops, whose works were divided by 0.78, the median ratio of the liquids' measured tensions to the calculated surface energies. On 46 pairs, changes were 0.73 J/m² off, against 0.84 for predicting none, but changes of substrate alone were no better than predicting none, and Fe, Co and Ni on silica came out about 1 J/m² too low. So the least change is supported only for a change of metal. A single contact angle, fitted to all pairs, does better, at 0.60. Pairs that reacted in the laboratory were left out, though some are allowed here, such as Ti on MgO. The angle was not scored, and the height and the barrier are unchecked. Three pairs that were found later, on Y₂O₃ and BaTiO₃, were missed by 0.4 to 0.6 J/m², and leave those figures nearly as they are. Only 16 of the listed crystals were compared, so the rest are unchecked, as are films of Sb, Bi and compounds.", "properties": {"work of adhesion": {"bar": "missed, with an error in a change of 0.73 J/m² where at most 0.45 was allowed, and 73% of signs right where 80% were needed", "least_change_taken_as_resolved": "0.8 J/m²"}}, "failed": {"a work of adhesion's change between two substrates": "an error in a change of 0.68 J/m², against a bar of 0.45 and 0.60 for predicting no change"}}, "work_of_adhesion_J_per_m2": 1.0, "work_to_part_J_per_m2": 1.0, "work_to_part_before_sides_relax_J_per_m2": 1.11, "work_to_part_by_PET_MAD_J_per_m2": 0.51, "contact_angle_degrees": 101, "metal_surface_energy_J_per_m2": 1.22, "ceramic_surface_energy_mean_of_both_faces_J_per_m2": 1.87, "first_layer_above_highest_ceramic_atom_angstrom": 2.36, "first_layer_to_nearest_ceramic_atom": {"Au–O": {"least_angstrom": 2.36, "mean_angstrom": 2.82}, "Au–Zr": {"least_angstrom": 2.97, "mean_angstrom": 3.23}}, "in_the_top_angstrom_of_a_cell_of_the_bare_face": "4 O and 2 Zr", "area_angstrom2": 74.3, "film_principal_strains": [0.0125, 0.0082], "angle_as_laid_between_film_shortest_in_plane_bond_and_face_shortest_repeat_degrees": 29.9, "k_mesh": [5, 2, 1], "electron_barrier_with_HSE06_edges_eV": 2.94, "ceramic_HSE06_gap_on_its_mesh_eV": 5.52, "barrier_range_over_the_middle_atoms_eV": 0.26, "barrier_definition": "The bulk's HSE06 conduction edge, lined up on the electrostatic potential at the slab's middle atoms, less the slab's r²SCAN+rVV10 Fermi level. The range is the span of those atoms' line-ups. That span is between single sites of a thin, relaxed slab, and isn't the mean's error. In 173 test designs the innermost atoms alone moved the mean by at most about 0.25 eV.", "bulk_HSE06_and_r2SCAN_edges_seconds_on_16_CPUs": 137, "crystals": ["ZrO₂ is indexed in Pca21, with a = 5.271 Å, b = 5.061 Å, c = 5.084 Å, as DFT relaxed it. It started from the Materials Project's entry mp-556605, which PET-MAD relaxed first."], "structure_relaxed_by_PET_MAD": {"cell_angstrom": [[0.0, 5.084, 0.0], [-14.615, 0.0, 0.0], [0.0, 0.0, 30.054]], "elements": ["O", "O", "O", "O", "O", "O", "Zr", "Zr", "Zr", "Zr", "O", "O", "O", "O", "Zr", "Zr", "Zr", "Zr", "O", "O", "O", "O", "O", "O", "O", "O", "O", "O", "O", "O", "Zr", "Zr", "Zr", "Zr", "O", "O", "O", "O", "Zr", "Zr", "Zr", "Zr", "O", "O", "O", "O", "O", "O", "O", "O", "O", "O", "O", "O", "Zr", "Zr", "Zr", "Zr", "O", "O", "O", "O", "Zr", "Zr", "Zr", "Zr", "O", "O", "O", "O", "O", "O", "Au", "Au", "Au", "Au", "Au", "Au", "Au", "Au", "Au", "Au", "Au", "Au", "Au", "Au", "Au", "Au", "Au", "Au", "Au", "Au", "Au", "Au", "Au", "Au", "Au", "Au", "Au", "Au", "Au", "Au", "Au", "Au", "Au", "Au", "Au", "Au", "Au", "Au", "Au", "Au"], "positions_angstrom": [[-2.486, 1.207, 5.5], [-9.794, 1.207, 5.5], [-6.895, 3.432, 5.522], [-14.202, 3.432, 5.522], [-2.376, 3.839, 5.686], [-9.684, 3.839, 5.686], [-4.077, 0.016, 5.941], [-11.385, 0.016, 5.941], [-0.707, 5.009, 5.969], [-8.015, 5.009, 5.969], [-5.995, 0.846, 6.035], [-13.302, 0.846, 6.035], [-4.48, 3.279, 6.818], [-11.787, 3.279, 6.818], [-2.503, 2.534, 7.251], [-9.81, 2.534, 7.251], [-6.332, 2.565, 7.267], [-13.64, 2.565, 7.267], [-0.806, 1.271, 7.598], [-8.114, 1.271, 7.598], [-3.681, 0.742, 7.717], [-10.989, 0.742, 7.717], [-0.748, 3.832, 7.718], [-8.056, 3.832, 7.718], [-5.965, 1.264, 9.092], [-13.272, 1.264, 9.092], [-3.103, 3.255, 9.13], [-10.411, 3.255, 9.13], [-5.863, 3.813, 9.201], [-13.171, 3.813, 9.201], [-0.378, 0.022, 9.422], [-7.686, 0.022, 9.422], [-4.197, 5.067, 9.591], [-11.505, 5.067, 9.591], [-2.206, 0.711, 10.001], [-9.514, 0.711, 10.001], [-0.69, 3.259, 10.477], [-7.999, 3.259, 10.483], [-6.024, 2.534, 10.899], [-13.332, 2.534, 10.894], [-2.526, 2.558, 11.043], [-9.831, 2.554, 11.052], [-4.357, 1.265, 11.267], [-11.666, 1.266, 11.258], [-7.107, 0.712, 11.337], [-14.416, 0.718, 11.329], [-4.247, 3.806, 11.368], [-11.55, 3.804, 11.365], [-2.182, 1.286, 12.745], [-9.505, 1.28, 12.761], [-6.526, 3.26, 12.784], [-13.844, 3.283, 12.777], [-2.096, 3.809, 12.847], [-9.394, 3.806, 12.873], [-3.883, 0.003, 13.162], [-11.204, 0.014, 13.146], [-0.398, 5.067, 13.182], [-7.702, 5.054, 13.187], [-5.71, 0.707, 13.697], [-13.025, 0.732, 13.667], [-4.207, 3.306, 14.336], [-11.522, 3.336, 14.305], [-2.205, 2.489, 14.517], [-9.534, 2.497, 14.549], [-6.125, 2.507, 14.633], [-13.429, 2.53, 14.615], [-0.525, 1.292, 14.735], [-7.866, 1.286, 14.736], [-3.223, 0.776, 14.968], [-10.632, 0.829, 14.976], [-0.485, 3.748, 14.935], [-7.75, 3.744, 14.949], [-15.84, 8.624, 17.448], [-14.335, 6.069, 17.45], [-18.785, 8.649, 17.41], [-17.335, 6.055, 17.384], [-21.654, 8.69, 17.45], [-20.232, 6.156, 17.411], [-24.593, 8.575, 17.453], [-23.117, 6.088, 17.491], [-27.493, 8.567, 17.396], [-26.046, 6.001, 17.288], [-15.83, 5.251, 19.788], [-14.357, 7.792, 19.826], [-18.74, 5.25, 19.812], [-17.28, 7.773, 19.764], [-21.666, 5.253, 19.839], [-20.207, 7.806, 19.823], [-24.613, 5.236, 19.8], [-23.134, 7.792, 19.833], [-27.488, 5.235, 19.763], [-26.06, 7.752, 19.815], [-15.824, 6.94, 22.186], [-14.363, 4.398, 22.186], [-18.747, 6.94, 22.186], [-17.286, 4.398, 22.186], [-21.67, 6.94, 22.186], [-20.209, 4.398, 22.186], [-24.593, 6.94, 22.186], [-23.132, 4.398, 22.186], [-27.516, 6.94, 22.186], [-26.055, 4.398, 22.186], [-15.824, 8.635, 24.554], [-14.363, 6.093, 24.554], [-18.747, 8.635, 24.554], [-17.286, 6.093, 24.554], [-21.67, 8.635, 24.554], [-20.209, 6.093, 24.554], [-24.593, 8.635, 24.554], [-23.132, 6.093, 24.554], [-27.516, 8.635, 24.554], [-26.055, 6.093, 24.554]]}, "structure_relaxed_by_DFT": {"cell_angstrom": [[0.0, 5.084, 0.0], [-14.615, 0.0, 0.0], [0.0, 0.0, 30.054]], "elements": ["O", "O", "O", "O", "O", "O", "Zr", "Zr", "Zr", "Zr", "O", "O", "O", "O", "Zr", "Zr", "Zr", "Zr", "O", "O", "O", "O", "O", "O", "O", "O", "O", "O", "O", "O", "Zr", "Zr", "Zr", "Zr", "O", "O", "O", "O", "Zr", "Zr", "Zr", "Zr", "O", "O", "O", "O", "O", "O", "O", "O", "O", "O", "O", "O", "Zr", "Zr", "Zr", "Zr", "O", "O", "O", "O", "Zr", "Zr", "Zr", "Zr", "O", "O", "O", "O", "O", "O", "Au", "Au", "Au", "Au", "Au", "Au", "Au", "Au", "Au", "Au", "Au", "Au", "Au", "Au", "Au", "Au", "Au", "Au", "Au", "Au", "Au", "Au", "Au", "Au", "Au", "Au", "Au", "Au", "Au", "Au", "Au", "Au", "Au", "Au", "Au", "Au", "Au", "Au", "Au", "Au"], "positions_angstrom": [[-2.486, 1.207, 5.5], [-9.794, 1.207, 5.5], [-6.895, 3.432, 5.522], [-14.202, 3.432, 5.522], [-2.376, 3.839, 5.686], [-9.684, 3.839, 5.686], [-4.077, 0.016, 5.941], [-11.385, 0.016, 5.941], [-0.707, 5.009, 5.969], [-8.015, 5.009, 5.969], [-5.995, 0.846, 6.035], [-13.302, 0.846, 6.035], [-4.48, 3.279, 6.818], [-11.787, 3.279, 6.818], [-2.503, 2.534, 7.251], [-9.81, 2.534, 7.251], [-6.332, 2.565, 7.267], [-13.64, 2.565, 7.267], [-0.806, 1.271, 7.598], [-8.114, 1.271, 7.598], [-3.681, 0.742, 7.717], [-10.989, 0.742, 7.717], [-0.748, 3.832, 7.718], [-8.056, 3.832, 7.718], [-5.965, 1.264, 9.092], [-13.272, 1.264, 9.092], [-3.103, 3.255, 9.13], [-10.411, 3.255, 9.13], [-5.863, 3.813, 9.201], [-13.171, 3.813, 9.201], [-0.378, 0.022, 9.422], [-7.686, 0.022, 9.422], [-4.197, 5.067, 9.591], [-11.505, 5.067, 9.591], [-2.206, 0.711, 10.001], [-9.514, 0.711, 10.001], [-0.689, 3.256, 10.471], [-7.997, 3.256, 10.477], [-6.024, 2.534, 10.889], [-13.333, 2.534, 10.888], [-2.521, 2.558, 11.039], [-9.829, 2.552, 11.047], [-4.36, 1.266, 11.264], [-11.67, 1.266, 11.256], [-7.105, 0.714, 11.334], [-14.42, 0.72, 11.328], [-4.242, 3.808, 11.368], [-11.547, 3.804, 11.361], [-2.182, 1.284, 12.737], [-9.498, 1.271, 12.745], [-6.512, 3.266, 12.77], [-13.836, 3.285, 12.769], [-2.087, 3.805, 12.837], [-9.381, 3.798, 12.86], [-3.88, 0.001, 13.138], [-11.201, 0.002, 13.133], [-0.395, 5.066, 13.183], [-7.696, 5.053, 13.181], [-5.702, 0.706, 13.696], [-13.024, 0.722, 13.668], [-4.195, 3.313, 14.334], [-11.51, 3.324, 14.284], [-2.206, 2.494, 14.508], [-9.53, 2.489, 14.529], [-6.112, 2.506, 14.607], [-13.417, 2.521, 14.592], [-0.523, 1.288, 14.743], [-7.86, 1.279, 14.737], [-3.21, 0.768, 14.952], [-10.624, 0.815, 14.949], [-0.481, 3.747, 14.934], [-7.738, 3.742, 14.945], [-15.865, 8.592, 17.321], [-14.337, 6.058, 17.329], [-18.799, 8.606, 17.268], [-17.354, 6.027, 17.258], [-21.667, 8.698, 17.343], [-20.252, 6.142, 17.325], [-24.613, 8.583, 17.367], [-23.153, 6.105, 17.386], [-27.5, 8.576, 17.344], [-26.074, 6.03, 17.192], [-15.844, 5.243, 19.633], [-14.374, 7.796, 19.682], [-18.742, 5.227, 19.663], [-17.286, 7.754, 19.619], [-21.663, 5.245, 19.69], [-20.206, 7.798, 19.676], [-24.617, 5.24, 19.66], [-23.13, 7.8, 19.688], [-27.5, 5.235, 19.643], [-26.063, 7.741, 19.69], [-15.82, 6.933, 21.989], [-14.359, 4.391, 21.989], [-18.743, 6.933, 21.989], [-17.282, 4.391, 21.989], [-21.666, 6.933, 21.989], [-20.205, 4.391, 21.989], [-24.589, 6.933, 21.989], [-23.128, 4.391, 21.989], [-27.512, 6.933, 21.989], [-26.051, 4.391, 21.989], [-15.82, 8.628, 24.356], [-14.359, 6.086, 24.356], [-18.743, 8.628, 24.356], [-17.282, 6.086, 24.356], [-21.666, 8.628, 24.356], [-20.205, 6.086, 24.356], [-24.589, 8.628, 24.356], [-23.128, 6.086, 24.356], [-27.512, 8.628, 24.356], [-26.051, 6.086, 24.356]]}, "run_times": ["search of a film's placings with PET-MAD (112 atoms): 86 s on 16 vCPUs (AMD EPYC).", "r²SCAN+rVV10 relaxation of a slab, 5 runs (40 to 112 atoms): 62 to 391 s each on 16 vCPUs (AMD EPYC, Intel Xeon).", "r²SCAN+rVV10 levels of a slab (112 atoms): 190 s on 16 vCPUs (AMD EPYC)."]}